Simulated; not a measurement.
{"formula": "Ca2SiS4", "space_group": "Fddd", "property": "electric field gradients and quadrupole couplings", "method": {"name": "r²SCAN", "program": "dft", "known_error": "In our tests on 74 crystals, 83 quadrupole couplings of various elements lay typically 10% from the measured ones, and within 25% four times in five, though small ones can be far off."}, "notes": ["The gradients are for atoms at rest. Vzz is the tensor's principal value of largest size. A coupling is the size of eQVzz/h, for the isotope's tabulated quadrupole moment Q (Stone, IAEA, INDC(NDS)-0833, 2021).", "The remaining notes are on the crystal's structure and ground state.", "The gap in r²SCAN is typically 20 to 30% too narrow, by our tests."], "caution": "The crystal's structure or ground state is in some doubt; see the notes after the results.", "values": {"sites": {"Ca": {"Vzz_1e21_V_per_m2": -2.45, "asymmetry": 0.07, "isotope": "43Ca", "quadrupole_coupling_size_MHz": 2.42, "highest_NQR_line_MHz": 0.518}, "Si": {"Vzz_1e21_V_per_m2": 0.94, "asymmetry": 0.41}, "S": {"Vzz_1e21_V_per_m2": 10.5, "asymmetry": 0.32, "Vzz_axis": "towards a neighbouring Si", "isotope": "33S", "quadrupole_coupling_size_MHz": 17.6, "highest_NQR_line_MHz": 8.96}}}, "structure": {"origin_choice": 2, "cell": {"a": 7.457, "b": 12.039, "c": 15.099}, "sites": [["Ca", "16f", 0.125, 0.4269, 0.125], ["Si", "8a", 0.125, 0.125, 0.125], ["S", "32h", 0.0384, 0.2646, 0.4497]], "relaxed_in": "r²SCAN", "starting_structure": "a calculated one from the Alexandria database"}, "ground_state": {"method": "r²SCAN", "program": "dft", "energy_above_hull_meV_per_atom": 54, "magnetic_order": "none"}, "notes_on_the_results": {"notes": ["By Löwdin's projections, S's p orbital along the axis of Vzz holds 1.38 electrons, and the two across it 1.73 each on average. These counts move charge from anions to cations, so they compare only between sites with like neighbours, and to about 0.03 electron. In our tests such counts followed large changes of a gradient, but not always those of about 10%.", "The remaining notes are on the crystal's structure and ground state.", "The crystal lies 54 meV per atom above another structure of this formula, one from the Materials Project in space group Pnma."]}, "run_times": {"this_property": ["r²SCAN single point with electric field gradients (14 atoms, 108 k-points): 12 s on 4 vCPUs (AMD EPYC).", "r²SCAN single point (14 atoms, 108 k-points): 33 s on 4 vCPUs (Intel Xeon).", "Together these used 3.0 vCPU-minutes."]}}